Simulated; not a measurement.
{"material": "Mo₃Si on InAs(001)", "family": "semiconductors under one contact", "design": {"semiconductor": "InAs", "face": "(001)", "contact": "Mo3Si"}, "name": "Mo₃Si on InAs(001)", "semiconductor": "InAs", "semiconductor_face": "(001)", "contact": "Mo3Si", "contact_structure": "A15", "contact_space_group": "Pm-3n", "spin": "none, so any magnetic order is left out", "terminating_element": null, "segregated_element": null, "method": "Periodic cells of alternating semiconductor and contact, each with two interfaces and its own orientation of the contact, which takes the strain. The learned potential PET-MAD chose each cell's endings and arrangement. Our DFT code then relaxed all but the semiconductor's middle in r²SCAN (PAW, 480 eV). A barrier joins r²SCAN's Fermi level to the bulk's HSE06 band edges through the electrostatic potential in that middle, with spin–orbit coupling in the valence edge. It and the interface energy are means of the cell's two interfaces. The interface energy is against the bulk semiconductor and the strained contact, whose strain energy is the learned potential's, at the chemical potentials given, which are in the middle of any range that is left free, and against the pure element for any added atoms. That with no reservoir has each cell at the potentials that favour it least, of those that the two crystals allow. A relaxation has settled once its forces are under 0.12 eV/Å and the next step promises under 0.03 eV, or once they are under 0.35 eV/Å and two steps have gained under 0.03 eV.", "check_against_measurements": {"summary": "The calculated electron barriers were compared with 84 published values, for cleanly laid metals and a few silicides on 16 semiconductors, and their difference between two semiconductors under one contact was 0.42 eV off (root mean square), or 0.38 eV without two partly finished cases. Diamond, SiC, GaN and ZnO were then set aside, as their barriers had been 0.6 to 1.2 eV off in separate checks of changing the contact, and on the other eleven it was 0.30 eV off, against 0.58 eV for predicting none, with barriers that were 0.16 eV too low on average, and nearly 0.4 eV on ZnS, ZnTe and CdTe. The difference between two contacts on one III–V crystal was worse than predicting none, and so was that between two nitrides or other such compounds on Si or Ge. On Ge, counting a later comparison, six of the seven contacts that were calculated under 0.35 eV measure 0.49 to 0.60. The ordered alloys, InAs, GaSb, AlSb, AlP, BP, BAs, BeTe, CdSe, the polar faces of CdS, compound contacts on any of these but Si and Ge, hole barriers, interface energies and the effect of changing the face are unchecked.", "properties": {"electron barrier": {"bar": "missed, with an error in a change of 0.42 eV, against a bar of 0.40 and 1.50 for predicting no change, once two partly finished cases are counted", "least_change_taken_as_resolved": "0.45 eV"}}, "failed": {"a barrier's change between two contacts on one III–V crystal": "an error in a change of 0.22 eV, against a bar of 0.40 and 0.17 for predicting no change", "a barrier's change between two nitrides or other such compounds on Si or Ge": "an error in a change of 0.36 eV, against a bar of 0.40 and 0.26 for predicting no change"}}, "notes": ["with one cell, the barrier is that of the arrangement found, and another search could give a different one", "arsenic's chemical potential is against its layers as r²SCAN relaxed them, which lie much further apart than in grey arsenic", "every interface is clean and at 0 K; the search lets the outer 3 to 4 Å of each crystal mix, which for a reactive metal can take up most or all of the contact, as that may be only 11 Å thick", "the search is short and can miss the lowest arrangement, and the barriers have no image lowering or band bending", "the k-mesh is shifted to leave out the zone's centre, so states at a band's very edge aren't sampled; a negative barrier means that the Fermi level lies in the band, and its size is rough", "VASP supplied the band edges' small steps from the k-mesh to the true extrema, and the spin–orbit shift"], "caution": "Some of these results are doubtful; see the notes after them.", "electron_barrier_eV": -0.36, "hole_barrier_eV": 0.61, "hse06_band_gap_eV": 0.25, "interface_energy_J_per_m2": 1.7, "interface_energy_with_no_reservoir_J_per_m2": 1.92, "values_are": "means over the cells", "cells_without_a_result": 0, "barrier_standard_error_eV": 0.14, "barrier_standard_error_is": "from the 0.14 eV by which such a contact's cells usually scatter", "chemical_potentials_against_the_elements_eV": {"In": -0.39, "As": -0.39, "Mo": -0.22, "Si": -0.66}, "cells": [{"contact_face": "(100)", "contact_strains_percent": [-1.1, -1.1], "area_angstrom2": 93.3, "formula": "As46In40Mo71Si24", "electron_barrier_eV": -0.36, "hole_barrier_eV": 0.61, "interface_energy_J_per_m2": 1.7, "rough_electron_barriers_at_the_semiconductors_upper_and_lower_faces_from_the_field_in_its_middle_eV": [-0.26, -0.46], "k_mesh": [4, 4, 1], "largest_force_eV_per_angstrom": 0.114, "relaxation_settled": true, "thickest_mixed_layer_angstrom": 0.0, "contact_atoms": 95, "contact_atoms_over_3.6_angstrom_from_the_semiconductors": 66, "structure_from_the_learned_potential": {"lattice_angstrom": [[4.319, 8.638, 0.0], [-8.638, 4.319, 0.0], [1.996, -5.104, 40.887]], "species": ["Mo", "Mo", "Mo", "Mo", "Si", "Mo", "Mo", "Mo", "Mo", "Si", "Si", "Si", "Mo", "Mo", "Mo", "Mo", "Si", "Si", "Mo", "Mo", "Si", "Mo", "Mo", "Si", "Mo", "Mo", "Mo", "As", "As", "As", "As", "As", "In", "In", "In", "In", "In", "As", "As", "As", "As", "As", "In", "In", "In", "In", "In", "As", "As", "As", "As", "As", "In", "In", "In", "In", "In", "As", "As", "As", "As", "As", "In", "In", "In", "In", "In", "As", "As", "As", "As", "As", "In", "In", "In", "In", "In", "As", "As", "As", "As", "As", "In", "In", "In", "In", "In", "As", "As", "As", "As", "As", "In", "In", "In", "In", "In", "As", "As", "As", "As", "As", "In", "In", "In", "In", "In", "As", "As", "As", "As", "As", "As", "Mo", "Mo", "Mo", "Mo", "Mo", "Si", "Mo", "Si", "Mo", "Mo", "Si", "Mo", "Mo", "Si", "Mo", "Mo", "Mo", "Mo", "Mo", "Mo", "Mo", "Mo", "Mo", "Mo", "Mo", "Mo", "Mo", "Mo", "Si", "Si", "Si", "Si", "Mo", "Mo", "Mo", "Mo", "Si", "Si", "Si", "Si", "Mo", "Mo", "Mo", "Mo", "Mo", "Mo", "Mo", "Mo", "Mo", "Mo", "Mo", "Mo", "Mo", "Mo", "Mo", "Mo", "Mo", "Mo", "Mo", "Mo", "Si", "Si", "Si", "Si", "Mo", "Mo", "Mo", "Mo"], "cartesian_positions_angstrom": [[-5.509, 9.541, -17.133], [-3.311, 8.482, -17.108], [0.976, 6.299, -17.08], [-1.153, 7.404, -17.082], [-1.174, 4.667, -17.039], [-5.471, 4.168, -17.022], [-3.33, 3.051, -17.019], [-7.63, 5.224, -17.007], [-1.143, 1.988, -17.009], [-3.337, 11.151, -16.963], [1.016, 9.004, -16.979], [-5.452, 6.877, -16.914], [-1.227, 10.143, -15.59], [-3.336, 5.808, -15.565], [3.227, 7.857, -15.518], [1.087, 3.582, -15.527], [1.972, 5.807, -14.761], [-2.158, 7.922, -14.75], [-0.658, 5.779, -14.738], [-4.511, 8.834, -14.725], [-4.406, 3.66, -14.658], [-1.685, 3.565, -14.66], [-2.779, 12.158, -14.632], [-0.04, 1.393, -14.648], [-2.753, 1.476, -14.617], [0.425, 7.914, -14.589], [-5.996, 5.821, -14.569], [-4.417, 10.799, -13.126], [-4.108, 6.877, -13.172], [-0.445, 9.828, -13.059], [0.243, 3.973, -12.997], [0.089, 6.553, -12.408], [-2.172, 2.211, -11.878], [-6.548, 6.384, -11.769], [-2.31, 10.808, -11.383], [-2.307, 6.485, -11.194], [2.435, 6.509, -11.111], [-6.483, 4.379, -9.976], [2.234, 8.847, -9.973], [-6.386, 8.468, -9.959], [-2.227, 4.166, -9.999], [-2.233, 8.692, -9.797], [0.015, 4.294, -8.496], [0.053, 8.657, -8.423], [-4.342, 4.272, -8.397], [0.025, 0.059, -8.376], [-4.373, 8.611, -8.272], [-0.001, 10.778, -6.868], [-4.314, 6.416, -6.856], [-4.332, 10.834, -6.877], [0.006, 2.202, -6.872], [0.008, 6.457, -6.946], [2.16, 6.478, -5.344], [-2.16, 2.16, -5.344], [-2.16, 6.478, -5.344], [-2.16, 10.797, -5.344], [-6.478, 6.478, -5.344], [2.16, 8.638, -3.818], [-2.16, 4.319, -3.818], [-2.16, 8.638, -3.818], [-6.478, 4.319, -3.818], [2.16, 4.319, -3.818], [-4.319, 8.638, -2.29], [0.0, 0.0, -2.29], [0.0, 4.319, -2.29], [0.0, 8.638, -2.29], [-4.319, 4.319, -2.29], [-4.319, 10.797, -0.764], [0.0, 2.16, -0.764], [0.0, 6.478, -0.764], [-4.319, 2.16, -0.764], [-4.319, 6.478, -0.764], [-2.16, 6.478, 0.764], [-2.16, 10.797, 0.764], [-6.478, 6.478, 0.764], [2.16, 6.478, 0.764], [-2.16, 2.16, 0.764], [-2.16, 8.638, 2.29], [-6.478, 4.319, 2.29], [2.16, 4.319, 2.29], [2.16, 8.638, 2.29], [-2.16, 4.319, 2.29], [0.0, 4.319, 3.818], [0.0, 8.638, 3.818], [-4.319, 4.319, 3.818], [-4.319, 8.638, 3.818], [4.319, 8.638, 3.818], [0.0, 6.478, 5.344], [-4.319, 2.16, 5.344], [-4.319, 6.478, 5.344], [-4.319, 10.797, 5.344], [0.0, 2.16, 5.344], [-6.472, 6.495, 6.874], [2.178, 6.476, 6.854], [-2.141, 2.224, 6.826], [-2.168, 6.5, 6.872], [-2.199, 10.779, 6.868], [2.146, 8.689, 8.326], [-2.24, 8.627, 8.416], [-6.511, 4.324, 8.424], [-2.173, 4.326, 8.466], [-6.345, 8.658, 8.46], [-4.364, 3.428, 9.787], [-0.008, 9.089, 9.845], [0.085, 4.504, 9.861], [-0.079, 0.24, 9.905], [-4.295, 8.238, 10.197], [1.415, 7.303, 11.753], [0.041, 2.504, 11.77], [-4.894, 5.079, 11.845], [-1.917, 9.002, 11.896], [-3.932, 11.391, 11.909], [-1.823, 5.23, 11.987], [-3.44, 7.096, 12.689], [0.702, 5.011, 12.718], [3.058, 9.131, 12.729], [-1.422, 11.406, 12.778], [-1.348, 3.35, 13.982], [-5.636, 8.226, 14.006], [3.008, 6.567, 14.009], [-3.473, 1.746, 14.047], [-3.47, 4.428, 14.054], [-3.493, 9.823, 14.094], [-7.773, 3.957, 14.11], [0.884, 2.296, 14.139], [0.829, 7.714, 14.184], [-1.293, 6.131, 14.18], [-5.666, 5.566, 14.189], [-1.27, 8.766, 14.271], [0.843, 4.978, 15.234], [-1.321, 0.659, 15.229], [-5.636, 2.824, 15.243], [-3.494, 7.157, 15.25], [-7.257, 4.99, 16.559], [-2.936, 2.824, 16.497], [-5.105, 9.304, 16.495], [-0.772, 7.145, 16.603], [-6.176, 7.16, 16.541], [-1.852, 4.988, 16.507], [-4.019, 11.469, 16.491], [0.313, 9.318, 16.575], [-0.249, 2.828, 16.486], [-4.549, 4.985, 16.514], [1.93, 7.14, 16.513], [-2.413, 9.313, 16.56], [-1.316, 0.669, 17.744], [-5.636, 2.832, 17.763], [0.84, 4.982, 17.743], [-3.479, 7.141, 17.756], [-7.802, 3.902, 18.978], [-3.476, 1.751, 18.99], [-5.634, 8.232, 18.98], [-1.321, 6.063, 18.993], [-1.321, 3.367, 18.965], [-5.64, 5.529, 18.979], [0.842, 7.687, 18.999], [-3.482, 9.846, 18.984], [0.84, 2.29, 18.978], [-3.479, 4.444, 18.969], [3.0, 6.603, 18.977], [-1.318, 8.766, 19.006], [-1.32, 0.662, 20.212], [-5.645, 2.821, 20.224], [0.846, 4.992, 20.216], [-3.476, 7.151, 20.226], [-7.261, 4.983, 21.417], [-2.94, 2.824, 21.418], [-5.097, 9.302, 21.442], [-0.778, 7.145, 21.454], [-6.177, 7.148, 21.422], [-1.859, 4.987, 21.413], [-4.022, 11.46, 21.434], [0.299, 9.305, 21.457], [-0.241, 2.83, 21.394], [-4.562, 4.99, 21.391], [1.924, 7.151, 21.436], [-2.402, 9.302, 21.443], [-1.332, 0.682, 22.713], [-5.627, 2.815, 22.724], [0.84, 4.994, 22.705], [-3.474, 7.136, 22.744]]}, "structure_relaxed_in_r2scan": {"lattice_angstrom": [[4.319, 8.638, 0.0], [-8.638, 4.319, 0.0], [1.984, -5.073, 40.891]], "species": ["Mo", "Mo", "Mo", "Mo", "Si", "Mo", "Mo", "Mo", "Mo", "Si", "Si", "Si", "Mo", "Mo", "Mo", "Mo", "Si", "Si", "Mo", "Mo", "Si", "Mo", "Mo", "Si", "Mo", "Mo", "Mo", "As", "As", "As", "As", "As", "In", "In", "In", "In", "In", "As", "As", "As", "As", "As", "In", "In", "In", "In", "In", "As", "As", "As", "As", "As", "In", "In", "In", "In", "In", "As", "As", "As", "As", "As", "In", "In", "In", "In", "In", "As", "As", "As", "As", "As", "In", "In", "In", "In", "In", "As", "As", "As", "As", "As", "In", "In", "In", "In", "In", "As", "As", "As", "As", "As", "In", "In", "In", "In", "In", "As", "As", "As", "As", "As", "In", "In", "In", "In", "In", "As", "As", "As", "As", "As", "As", "Mo", "Mo", "Mo", "Mo", "Mo", "Si", "Mo", "Si", "Mo", "Mo", "Si", "Mo", "Mo", "Si", "Mo", "Mo", "Mo", "Mo", "Mo", "Mo", "Mo", "Mo", "Mo", "Mo", "Mo", "Mo", "Mo", "Mo", "Si", "Si", "Si", "Si", "Mo", "Mo", "Mo", "Mo", "Si", "Si", "Si", "Si", "Mo", "Mo", "Mo", "Mo", "Mo", "Mo", "Mo", "Mo", "Mo", "Mo", "Mo", "Mo", "Mo", "Mo", "Mo", "Mo", "Mo", "Mo", "Mo", "Mo", "Si", "Si", "Si", "Si", "Mo", "Mo", "Mo", "Mo"], "cartesian_positions_angstrom": [[-5.478, 9.498, -17.137], [-3.296, 8.462, -17.125], [0.995, 6.268, -17.092], [-1.127, 7.373, -17.092], [-1.142, 4.644, -17.044], [-5.464, 4.125, -17.046], [-3.301, 3.026, -17.036], [-7.604, 5.197, -17.025], [-1.137, 1.959, -17.028], [-3.328, 11.129, -16.948], [1.009, 8.975, -16.985], [-5.438, 6.826, -16.932], [-1.198, 10.102, -15.586], [-3.346, 5.788, -15.592], [3.216, 7.838, -15.574], [1.082, 3.539, -15.533], [2.016, 5.754, -14.806], [-2.152, 7.886, -14.787], [-0.643, 5.756, -14.744], [-4.402, 8.962, -14.716], [-4.4, 3.629, -14.684], [-1.672, 3.552, -14.7], [-2.769, 12.118, -14.611], [-0.013, 1.36, -14.675], [-2.732, 1.454, -14.625], [0.46, 7.89, -14.594], [-5.973, 5.757, -14.573], [-4.468, 10.907, -13.083], [-4.103, 6.941, -13.21], [-0.429, 9.768, -13.074], [0.254, 3.964, -13.032], [0.043, 6.57, -12.364], [-2.119, 2.264, -11.92], [-6.579, 6.299, -11.797], [-2.319, 10.853, -11.409], [-2.336, 6.539, -11.202], [2.377, 6.504, -11.097], [-6.47, 4.38, -9.919], [2.223, 8.871, -9.989], [-6.382, 8.442, -9.973], [-2.234, 4.204, -10.011], [-2.241, 8.74, -9.786], [0.02, 4.311, -8.518], [0.052, 8.664, -8.43], [-4.32, 4.282, -8.383], [0.001, 0.07, -8.379], [-4.38, 8.63, -8.278], [-0.002, 10.782, -6.854], [-4.313, 6.435, -6.844], [-4.335, 10.848, -6.861], [0.004, 2.22, -6.87], [0.006, 6.465, -6.935], [2.16, 6.478, -5.344], [-2.16, 2.16, -5.344], [-2.16, 6.478, -5.344], [-2.16, 10.797, -5.344], [-6.478, 6.478, -5.344], [2.16, 8.638, -3.818], [-2.16, 4.319, -3.818], [-2.16, 8.638, -3.818], [-6.478, 4.319, -3.818], [2.16, 4.319, -3.818], [-4.319, 8.638, -2.29], [0.0, 0.0, -2.29], [0.0, 4.319, -2.29], [0.0, 8.638, -2.29], [-4.319, 4.319, -2.29], [-4.319, 10.797, -0.764], [0.0, 2.16, -0.764], [0.0, 6.478, -0.764], [-4.319, 2.16, -0.764], [-4.319, 6.478, -0.764], [-2.16, 6.478, 0.764], [-2.16, 10.797, 0.764], [-6.478, 6.478, 0.764], [2.16, 6.478, 0.764], [-2.16, 2.16, 0.764], [-2.16, 8.638, 2.29], [-6.478, 4.319, 2.29], [2.16, 4.319, 2.29], [2.16, 8.638, 2.29], [-2.16, 4.319, 2.29], [0.0, 4.319, 3.818], [0.0, 8.638, 3.818], [-4.319, 4.319, 3.818], [-4.319, 8.638, 3.818], [4.319, 8.638, 3.818], [0.0, 6.478, 5.344], [-4.319, 2.16, 5.344], [-4.319, 6.478, 5.344], [-4.319, 10.797, 5.344], [0.0, 2.16, 5.344], [-6.469, 6.462, 6.901], [2.18, 6.452, 6.86], [-2.133, 2.23, 6.839], [-2.172, 6.503, 6.895], [-2.205, 10.789, 6.889], [2.181, 8.671, 8.3], [-2.274, 8.643, 8.422], [-6.486, 4.308, 8.469], [-2.18, 4.326, 8.464], [-6.327, 8.644, 8.461], [-4.325, 3.356, 9.859], [0.015, 9.046, 9.799], [0.099, 4.499, 9.857], [-0.068, 0.218, 9.941], [-4.331, 8.506, 10.332], [1.426, 7.303, 11.718], [-0.031, 2.521, 11.772], [-4.902, 5.118, 11.846], [-1.807, 8.97, 11.862], [-3.991, 11.179, 11.858], [-1.922, 5.144, 11.96], [-3.439, 7.144, 12.748], [0.712, 5.05, 12.761], [3.08, 9.093, 12.728], [-1.452, 11.424, 12.777], [-1.346, 3.334, 13.99], [-5.644, 8.231, 13.936], [3.01, 6.555, 14.036], [-3.467, 1.752, 13.972], [-3.486, 4.423, 14.074], [-3.482, 9.814, 14.12], [-7.778, 3.922, 14.083], [0.882, 2.273, 14.118], [0.839, 7.704, 14.162], [-1.306, 6.119, 14.126], [-5.681, 5.57, 14.184], [-1.26, 8.755, 14.238], [0.835, 4.979, 15.226], [-1.325, 0.653, 15.223], [-5.621, 2.826, 15.247], [-3.495, 7.158, 15.256], [-7.254, 4.985, 16.545], [-2.931, 2.826, 16.492], [-5.104, 9.303, 16.496], [-0.774, 7.14, 16.57], [-6.175, 7.161, 16.537], [-1.853, 4.991, 16.502], [-4.019, 11.461, 16.498], [0.32, 9.316, 16.553], [-0.245, 2.82, 16.465], [-4.552, 4.988, 16.508], [1.922, 7.138, 16.504], [-2.397, 9.308, 16.551], [-1.314, 0.667, 17.732], [-5.639, 2.831, 17.757], [0.835, 4.985, 17.732], [-3.464, 7.139, 17.759], [-7.797, 3.906, 18.974], [-3.473, 1.747, 18.969], [-5.639, 8.229, 18.963], [-1.314, 6.063, 18.983], [-1.32, 3.37, 18.948], [-5.64, 5.529, 18.971], [0.842, 7.685, 18.986], [-3.482, 9.848, 18.976], [0.84, 2.292, 18.967], [-3.477, 4.444, 18.955], [3.005, 6.602, 18.968], [-1.315, 8.766, 18.989], [-1.323, 0.662, 20.207], [-5.635, 2.817, 20.223], [0.849, 4.996, 20.212], [-3.476, 7.156, 20.22], [-7.26, 4.983, 21.406], [-2.935, 2.825, 21.402], [-5.092, 9.298, 21.431], [-0.788, 7.149, 21.436], [-6.17, 7.154, 21.406], [-1.863, 4.992, 21.397], [-4.019, 11.466, 21.425], [0.307, 9.306, 21.435], [-0.235, 2.83, 21.384], [-4.563, 4.988, 21.386], [1.925, 7.15, 21.427], [-2.395, 9.306, 21.439], [-1.315, 0.678, 22.728], [-5.621, 2.815, 22.75], [0.835, 4.999, 22.72], [-3.486, 7.14, 22.755]]}}], "notes_on_the_results": {"notes": ["in cell 1 the two interfaces together are rich in the semiconductor's anions, as the search could choose among a face's endings and add atoms; a real contact with fewer to draw on could have another barrier", "at electron barriers under 0.11 eV the Fermi level is inside r²SCAN's own conduction band, whose electrons may hold the barrier up", "the search could add or remove atoms at the chemical potentials given, as if from a reservoir, and the interface energy includes what that gained; had the two crystals been their only source, with pure elements left over, the same cells would give 1.92 J/m², or less if those elements reacted in turn"]}, "run_times": ["structure search with the learned potential PET-MAD (181 atoms): 1,166 s on 16 vCPUs (AMD EPYC).", "r²SCAN relaxation in our DFT code (181 atoms): 361 s on 16 vCPUs (AMD EPYC).", "r²SCAN single point in our DFT code (181 atoms): 831 s on 60 vCPUs (Intel Xeon)."]}